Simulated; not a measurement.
{"formula": "K3Tl3CrBr8", "space_group": "C2/m", "property": "refractive index and optical absorption", "method": {"name": "r²SCAN+U+rVV10 by independent particles, moved to HSE06's gap, without excitons, local fields, phonons or spin–orbit coupling", "program": "dft", "known_error": "We have no test on magnets, and in our tests on 54 other crystals with direct gaps over 1.2 eV, it missed the refractive index measured below the gap by 3% on average."}, "notes": ["The onsets share the error of HSE06's gap. In our tests on 44 magnetic insulators of 3d metals, HSE06 missed the measured gap, mostly an edge of absorption, by 0.7 eV on average, and was usually too wide.", "Coordinates of k are in the reciprocal axes of the conventional cell.", "The remaining notes are on the crystal's structure and ground state.", "In our tests on five chlorides and bromides, the gap in r²SCAN with a U was up to 1.5 eV too narrow.", "r²SCAN+U+rVV10 can choose the wrong magnetic order, or give one to a crystal that really has none.", "With a U, an order of the d orbitals can distort a crystal far more than it really does."], "caution": "Some of these results are doubtful; see the notes after them.", "values": {"refractive_index_at_long_wavelengths": 1.78, "electronic_permittivity": 3.16, "refractive_index_at_589_nm": 1.82, "refractive_index_at_589_nm_by_polarisation": {"at 15° from a": 1.79, "along b": 1.81, "at 20° from c": 1.85}, "birefringence_at_long_wavelengths": 0.055, "birefringence_at_589_nm": 0.061, "abbe_number": 27, "onset_of_direct_absorption_at_1_per_μm_eV": 2.96, "onset_above_band_gap_eV": 0.09, "onset_of_direct_absorption_at_10_per_μm_eV": 5.99, "direct_absorption_at_589_nm_per_μm": 0, "efficiency_of_an_ideal_solar_cell_0.5_μm_thick_by_direct_absorption_percent": 1.4}, "structure": {"cell": {"a": 15.812, "b": 9.115, "c": 9.228, "beta": 124.68}, "sites": [["K", "2a", 0, 0, 0], ["K", "4e", 0.25, 0.25, 0], ["Tl", "2d", 0, 0.5, 0.5], ["Tl", "4f", 0.25, 0.25, 0.5], ["Cr", "2b", 0, 0.5, 0], ["Br", "4i", 0.2475, 0, 0.2418], ["Br", "4i", 0.2664, 0, 0.7695], ["Br", "8j", 0.0018, 0.2981, 0.8029]], "relaxed_in": "r²SCAN+U+rVV10 (U = 1 eV on Cr)", "starting_structure": "a calculated one from the Alexandria database"}, "ground_state": {"method": "r²SCAN+U+rVV10", "program": "dft", "energy_above_hull_meV_per_atom": 48, "magnetic_order": "ferromagnetic", "kind_of_order_is_decided_in_this_method": false}, "notes_on_the_results": {"notes": ["Every transition is moved up by 1.51 eV, which makes the least direct gap 2.93 eV, as in HSE06. The band gap in HSE06 is 2.87 eV, and without phonons nothing is absorbed between the two.", "The transition across r²SCAN+U+rVV10's least direct gap, at a point near k = (0, 0.5, 0.5), is weak: its Kane energy 2|p|²/m is 0.05 eV, as a mean over polarisations. No transition at that point up to 3.0 eV higher has a mean Kane energy of 1 eV.", "Some polarisation reaches 1 per μm at 2.93 eV, but from 3.06 to 4.33 eV none does, and only at 4.91 eV do they all. The first polarisation lies nearly perpendicular to the bc plane and the last at 22° from a, 60° apart. In between, the strongest absorption falls back to 0.00 per μm, at 3.36 eV.", "Up to 10 eV, the mean ε₂, smoothed by 0.1 eV, has a peak of 5.5 at 7.5 eV.", "Sunlight (AM1.5G) offers 2.6 mA/cm² above the band gap of 2.87 eV, of which a film 500 nm thick on a mirror, with no reflection at its front, absorbs 0.6 by direct transitions. With only the radiative loss of a perfect absorber with that gap, a film's efficiency would be 1.4%. That is as uncertain as the absorption near the edge.", "The shift exceeds the gap that it corrects, so the strength of the absorption near the edge is uncertain. Where that absorption is strong, the index is uncertain too, even at long wavelengths. In a magnet one shift for all transitions is crude, and those within an ion's own shell, which colour many such crystals, are missing. If p, d or f levels of Tl form a band edge, spin–orbit coupling mixes them, which can brighten a weak or forbidden transition, though not one that parity forbids, and can shrink the spread between polarisations.", "A weaker band lies below the main absorption, and the onset at 1 per μm may be either's.", "The remaining notes are on the crystal's structure and ground state.", "The crystal's relaxation began in space group R-3m with 15 atoms in the primitive cell, and didn't keep that symmetry.", "The magnetic order is undecided, since the lowest states are too close to rank with confidence. The spins lie 9.1 Å or more apart and hardly couple, so they would be paramagnetic at all but the lowest temperatures.", "The gap depends on the order: in r²SCAN+U+rVV10 and on the same k-points, another state, with opposed spins and no net moment, has a gap that is 0.10 eV wider."]}, "run_times": {"this_property": ["HSE06 single point with band energies (15 atoms, 16 k-points, bands at 5 k-points, spin-polarised): 62 s on 16 vCPUs (Intel Xeon).", "r²SCAN+U+rVV10 single point with independent-particle optics (15 atoms, 4×4×4 k-mesh, 168 bands, k·p interpolation between the k-points, spin-polarised): 1.8 min on 16 vCPUs (Intel Xeon).", "r²SCAN+U+rVV10 single point with independent-particle optics (15 atoms, 4×4×4 k-mesh, 1 k-point for the optics, 31 empty bands, spin-polarised): 1.9 min on 16 vCPUs (Intel Xeon).", "Together these used 77 vCPU-minutes."]}}